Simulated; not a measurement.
{"material": "amorphous Ta₀.₆Mg₀.₄O₁.₉ on 4H-SiC", "family": "amorphous insulators on GaN and silicon carbide", "design": {"channel": "4H-SiC", "host": "Ta", "guest": "Mg", "share": 0.4, "nitrogen": 0}, "what": "one periodic stack of amorphous Ta₀.₆Mg₀.₄O₁.₉ and 4H-SiC(0001), with two interfaces", "formula": "Mg13Ta20C120H24O75Si120", "method": "Quenched from the melt with the learned potential PET-MAD, and partly relaxed in r²SCAN with the channel's inner planes held. The barriers use this stack's line-up, HSE06 edges for the channel, and dielectric-dependent PBE0 edges for the vibrating glass. The channel is two mirrored halves, whose backs are capped with hydrogen and face each other across a gap.", "check_against_measurements": {"summary": "Barriers for holes were compared with 18 photoemission values from three groups, mostly of simple oxides on GaN. A change of insulator within one group's values was 0.63 eV off, against 1.03 eV for predicting no change, but among the metal oxides alone it was hardly better than predicting no change. Barriers for electrons failed the same check (1.6 eV off, no better than no change), and oxynitrides, the interface's own dipole and the other properties are unchecked.", "properties": {"barrier for holes": {"bar": "missed, with an error in a change of 0.63 eV, where 0.5 was allowed and predicting no change gives 1.03", "least_change_taken_as_resolved": "0.65 eV"}}, "failed": {"barrier for electrons": "an error in a change of 1.63 eV, against a bar of 0.50 and 1.60 for predicting no change"}}, "known_limit": "Against 12 measured cases on GaN and SiC, ten of this method's conduction edges were within about 0.8 eV, as often high as low. MgO's was about 3 eV too low, and that of an oxide of Al and Ti 1.5 eV too high. So a change in the barrier for electrons between insulators was no better than predicting none.", "caveats": ["By our own rule, a cell is partly crystallised if its cations' strongest Bragg peak is over half a perfect crystal's. Glassy ones have 0.15 to 0.4 of it, and some lie between.", "The hybrid's gaps of these glasses can miss those of real films by about 2 eV either way. Silica's is 9.9 eV against a measured 8.9 (Afanas'ev and Stesmans, 2000), and MgO's barriers on GaN are 2.3 eV for holes and 0.1 for electrons, against a measured 1.2 and 2.8 (Supardan and colleagues, 2019)."], "quench_ps": 13.8, "partly_crystallised": false, "strongest_bragg_peak_of_the_cations": 0.33, "barriers_ev": {"electrons": 0.365, "holes": 2.773}, "r2scan_gap_at_one_k_point_ev": 2.273, "largest_force_left_ev_angstrom": 0.108, "structure_from_learned_potential": {"lattice_angstrom": [[9.228, 5.328, 0.0], [-9.228, 5.328, 0.0], [0.0, 0.0, 44.378]], "sites_fractional": [["Si", 0.0, 0.5021, 0.6158], ["Si", 0.1711, 0.8325, 0.6178], ["Si", 0.0021, 0.0001, 0.6189], ["Si", 0.1635, 0.3349, 0.6158], ["Si", 0.332, 0.6661, 0.6167], ["Si", 0.3336, 0.1674, 0.6186], ["Si", 0.5013, 0.5021, 0.6184], ["Si", 0.6656, 0.8317, 0.6176], ["Si", 0.5018, 0.0036, 0.6187], ["Si", 0.6704, 0.3375, 0.6169], ["Si", 0.8331, 0.6663, 0.6162], ["Si", 0.8369, 0.1705, 0.6182], ["C", 0.167, 0.667, 0.6022], ["C", 0.3345, 0.0015, 0.6038], ["C", 0.1666, 0.1672, 0.6037], ["C", 0.3347, 0.5003, 0.6033], ["C", 0.5003, 0.8353, 0.604], ["C", 0.5008, 0.3348, 0.6041], ["C", 0.6664, 0.6666, 0.6029], ["C", 0.8345, 0.0012, 0.6049], ["C", 0.6693, 0.1685, 0.6039], ["C", 0.8344, 0.5019, 0.602], ["C", 0.0027, 0.8341, 0.6043], ["C", 0.9983, 0.3345, 0.6024], ["Si", 0.1667, 0.6669, 0.5603], ["Si", 0.3335, 0.0003, 0.5612], ["Si", 0.1666, 0.1663, 0.5611], ["Si", 0.3339, 0.5, 0.5608], ["Si", 0.5, 0.8339, 0.5612], ["Si", 0.4999, 0.3336, 0.5612], ["Si", 0.6662, 0.6662, 0.5607], ["Si", 0.8336, 0.0003, 0.5614], ["Si", 0.6671, 0.1668, 0.5611], ["Si", 0.8333, 0.5002, 0.5601], ["Si", 0.0008, 0.8337, 0.5612], ["Si", 0.9993, 0.3333, 0.5603], ["C", 0.1667, 0.5, 0.5467], ["C", 0.3333, 0.8333, 0.5467], ["C", 0.1667, 1.0, 0.5467], ["C", 0.3333, 0.3333, 0.5467], ["C", 0.5, 0.6667, 0.5467], ["C", 0.5, 0.1667, 0.5467], ["C", 0.6667, 0.5, 0.5467], ["C", 0.8333, 0.8333, 0.5467], ["C", 0.6667, 1.0, 0.5467], ["C", 0.8333, 0.3333, 0.5467], ["C", 0.0, 0.6667, 0.5467], ["C", 0.0, 0.1667, 0.5467], ["Si", 0.1667, 0.5, 0.504], ["Si", 0.3333, 0.8333, 0.504], ["Si", 0.1667, 1.0, 0.504], ["Si", 0.3333, 0.3333, 0.504], ["Si", 0.5, 0.6667, 0.504], ["Si", 0.5, 0.1667, 0.504], ["Si", 0.6667, 0.5, 0.504], ["Si", 0.8333, 0.8333, 0.504], ["Si", 0.6667, 1.0, 0.504], ["Si", 0.8333, 0.3333, 0.504], ["Si", 0.0, 0.6667, 0.504], ["Si", 0.0, 0.1667, 0.504], ["C", 0.1667, 0.6667, 0.4898], ["C", 0.3333, 0.0, 0.4898], ["C", 0.1667, 0.1667, 0.4898], ["C", 0.3333, 0.5, 0.4898], ["C", 0.5, 0.8333, 0.4898], ["C", 0.5, 0.3333, 0.4898], ["C", 0.6667, 0.6667, 0.4898], ["C", 0.8333, 0.0, 0.4898], ["C", 0.6667, 0.1667, 0.4898], ["C", 0.8333, 0.5, 0.4898], ["C", 0.0, 0.8333, 0.4898], ["C", 0.0, 0.3333, 0.4898], ["Si", 0.1667, 0.6667, 0.4473], ["Si", 0.3333, 0.0, 0.4473], ["Si", 0.1667, 0.1667, 0.4473], ["Si", 0.3333, 0.5, 0.4473], ["Si", 0.5, 0.8333, 0.4473], ["Si", 0.5, 0.3333, 0.4473], ["Si", 0.6667, 0.6667, 0.4473], ["Si", 0.8333, 0.0, 0.4473], ["Si", 0.6667, 0.1667, 0.4473], ["Si", 0.8333, 0.5, 0.4473], ["Si", 0.0, 0.8333, 0.4473], ["Si", 0.0, 0.3333, 0.4473], ["C", 1.0, 0.5, 0.4333], ["C", 0.1667, 0.8333, 0.4333], ["C", 0.0, 0.0, 0.4333], ["C", 0.1667, 0.3333, 0.4333], ["C", 0.3333, 0.6667, 0.4333], ["C", 0.3333, 0.1667, 0.4333], ["C", 0.5, 0.5, 0.4333], ["C", 0.6667, 0.8333, 0.4333], ["C", 0.5, 1.0, 0.4333], ["C", 0.6667, 0.3333, 0.4333], ["C", 0.8333, 0.6667, 0.4333], ["C", 0.8333, 0.1667, 0.4333], ["Si", 1.0, 0.5, 0.3906], ["Si", 0.1667, 0.8333, 0.3906], ["Si", 0.0, 0.0, 0.3906], ["Si", 0.1667, 0.3333, 0.3906], ["Si", 0.3333, 0.6667, 0.3906], ["Si", 0.3333, 0.1667, 0.3906], ["Si", 0.5, 0.5, 0.3906], ["Si", 0.6667, 0.8333, 0.3906], ["Si", 0.5, 1.0, 0.3906], ["Si", 0.6667, 0.3333, 0.3906], ["Si", 0.8333, 0.6667, 0.3906], ["Si", 0.8333, 0.1667, 0.3906], ["C", 0.1667, 0.6667, 0.3764], ["C", 0.3333, 0.0, 0.3764], ["C", 0.1667, 0.1667, 0.3764], ["C", 0.3333, 0.5, 0.3764], ["C", 0.5, 0.8333, 0.3764], ["C", 0.5, 0.3333, 0.3764], ["C", 0.6667, 0.6667, 0.3764], ["C", 0.8333, 0.0, 0.3764], ["C", 0.6667, 0.1667, 0.3764], ["C", 0.8333, 0.5, 0.3764], ["C", 0.0, 0.8333, 0.3764], ["C", 0.0, 0.3333, 0.3764], ["H", 0.1667, 0.6667, 0.3523], ["H", 0.3333, 0.0, 0.3523], ["H", 0.1667, 0.1667, 0.3523], ["H", 0.3333, 0.5, 0.3523], ["H", 0.5, 0.8333, 0.3523], ["H", 0.5, 0.3333, 0.3523], ["H", 0.6667, 0.6667, 0.3523], ["H", 0.8333, 0.0, 0.3523], ["H", 0.6667, 0.1667, 0.3523], ["H", 0.8333, 0.5, 0.3523], ["H", 0.0, 0.8333, 0.3523], ["H", 0.0, 0.3333, 0.3523], ["Si", 0.9985, 0.5029, 0.9997], ["Si", 0.1655, 0.8405, 0.9985], ["Si", 0.9982, 0.0047, 0.0007], ["Si", 0.1647, 0.3392, 0.9998], ["Si", 0.3311, 0.6667, 0.9995], ["Si", 0.3307, 0.1705, 0.0007], ["Si", 0.4992, 0.5026, 0.9983], ["Si", 0.6682, 0.8364, 0.9995], ["Si", 0.498, 0.0019, 0.0005], ["Si", 0.6651, 0.3365, 0.9998], ["Si", 0.8341, 0.6743, 1.0], ["Si", 0.8312, 0.1742, 0.9994], ["C", 0.1653, 0.6712, 0.0129], ["C", 0.3321, 0.0028, 0.0139], ["C", 0.1642, 0.1713, 0.0141], ["C", 0.3329, 0.5025, 0.014], ["C", 0.4992, 0.8345, 0.0129], ["C", 0.499, 0.3355, 0.0138], ["C", 0.6664, 0.67, 0.0141], ["C", 0.832, 0.006, 0.0135], ["C", 0.6639, 0.1692, 0.0141], ["C", 0.8328, 0.5044, 0.0135], ["C", 1.0, 0.8385, 0.0144], ["C", 0.998, 0.3375, 0.0143], ["Si", 0.1662, 0.6674, 0.0562], ["Si", 0.333, 0.0003, 0.0566], ["Si", 0.1662, 0.1677, 0.0567], ["Si", 0.3335, 0.5004, 0.0564], ["Si", 0.4998, 0.833, 0.0563], ["Si", 0.5, 0.3338, 0.0564], ["Si", 0.6665, 0.6671, 0.0564], ["Si", 0.8331, 0.0011, 0.0565], ["Si", 0.6661, 0.1672, 0.0567], ["Si", 0.8333, 0.5008, 0.0565], ["Si", 0.0, 0.8341, 0.0567], ["Si", 0.9997, 0.3341, 0.0567], ["C", 0.1667, 0.5, 0.0708], ["C", 0.3333, 0.8333, 0.0708], ["C", 0.1667, 1.0, 0.0708], ["C", 0.3333, 0.3333, 0.0708], ["C", 0.5, 0.6667, 0.0708], ["C", 0.5, 0.1667, 0.0708], ["C", 0.6667, 0.5, 0.0708], ["C", 0.8333, 0.8333, 0.0708], ["C", 0.6667, 1.0, 0.0708], ["C", 0.8333, 0.3333, 0.0708], ["C", 0.0, 0.6667, 0.0708], ["C", 0.0, 0.1667, 0.0708], ["Si", 0.1667, 0.5, 0.1135], ["Si", 0.3333, 0.8333, 0.1135], ["Si", 0.1667, 1.0, 0.1135], ["Si", 0.3333, 0.3333, 0.1135], ["Si", 0.5, 0.6667, 0.1135], ["Si", 0.5, 0.1667, 0.1135], ["Si", 0.6667, 0.5, 0.1135], ["Si", 0.8333, 0.8333, 0.1135], ["Si", 0.6667, 1.0, 0.1135], ["Si", 0.8333, 0.3333, 0.1135], ["Si", 0.0, 0.6667, 0.1135], ["Si", 0.0, 0.1667, 0.1135], ["C", 0.1667, 0.6667, 0.1277], ["C", 0.3333, 0.0, 0.1277], ["C", 0.1667, 0.1667, 0.1277], ["C", 0.3333, 0.5, 0.1277], ["C", 0.5, 0.8333, 0.1277], ["C", 0.5, 0.3333, 0.1277], ["C", 0.6667, 0.6667, 0.1277], ["C", 0.8333, 0.0, 0.1277], ["C", 0.6667, 0.1667, 0.1277], ["C", 0.8333, 0.5, 0.1277], ["C", 0.0, 0.8333, 0.1277], ["C", 0.0, 0.3333, 0.1277], ["Si", 0.1667, 0.6667, 0.1702], ["Si", 0.3333, 0.0, 0.1702], ["Si", 0.1667, 0.1667, 0.1702], ["Si", 0.3333, 0.5, 0.1702], ["Si", 0.5, 0.8333, 0.1702], ["Si", 0.5, 0.3333, 0.1702], ["Si", 0.6667, 0.6667, 0.1702], ["Si", 0.8333, 0.0, 0.1702], ["Si", 0.6667, 0.1667, 0.1702], ["Si", 0.8333, 0.5, 0.1702], ["Si", 0.0, 0.8333, 0.1702], ["Si", 0.0, 0.3333, 0.1702], ["C", 1.0, 0.5, 0.1843], ["C", 0.1667, 0.8333, 0.1843], ["C", 0.0, 0.0, 0.1843], ["C", 0.1667, 0.3333, 0.1843], ["C", 0.3333, 0.6667, 0.1843], ["C", 0.3333, 0.1667, 0.1843], ["C", 0.5, 0.5, 0.1843], ["C", 0.6667, 0.8333, 0.1843], ["C", 0.5, 1.0, 0.1843], ["C", 0.6667, 0.3333, 0.1843], ["C", 0.8333, 0.6667, 0.1843], ["C", 0.8333, 0.1667, 0.1843], ["Si", 1.0, 0.5, 0.2269], ["Si", 0.1667, 0.8333, 0.2269], ["Si", 0.0, 0.0, 0.2269], ["Si", 0.1667, 0.3333, 0.2269], ["Si", 0.3333, 0.6667, 0.2269], ["Si", 0.3333, 0.1667, 0.2269], ["Si", 0.5, 0.5, 0.2269], ["Si", 0.6667, 0.8333, 0.2269], ["Si", 0.5, 1.0, 0.2269], ["Si", 0.6667, 0.3333, 0.2269], ["Si", 0.8333, 0.6667, 0.2269], ["Si", 0.8333, 0.1667, 0.2269], ["C", 0.1667, 0.6667, 0.2412], ["C", 0.3333, 0.0, 0.2412], ["C", 0.1667, 0.1667, 0.2412], ["C", 0.3333, 0.5, 0.2412], ["C", 0.5, 0.8333, 0.2412], ["C", 0.5, 0.3333, 0.2412], ["C", 0.6667, 0.6667, 0.2412], ["C", 0.8333, 0.0, 0.2412], ["C", 0.6667, 0.1667, 0.2412], ["C", 0.8333, 0.5, 0.2412], ["C", 0.0, 0.8333, 0.2412], ["C", 0.0, 0.3333, 0.2412], ["H", 0.1667, 0.6667, 0.2653], ["H", 0.3333, 0.0, 0.2653], ["H", 0.1667, 0.1667, 0.2653], ["H", 0.3333, 0.5, 0.2653], ["H", 0.5, 0.8333, 0.2653], ["H", 0.5, 0.3333, 0.2653], ["H", 0.6667, 0.6667, 0.2653], ["H", 0.8333, 0.0, 0.2653], ["H", 0.6667, 0.1667, 0.2653], ["H", 0.8333, 0.5, 0.2653], ["H", 0.0, 0.8333, 0.2653], ["H", 0.0, 0.3333, 0.2653], ["O", 0.8652, 0.175, 0.8512], ["Ta", 0.8365, 0.5152, 0.6828], ["O", 0.3515, 0.6627, 0.8544], ["Ta", 0.1671, 0.0432, 0.9345], ["O", 0.8782, 0.1988, 0.7841], ["O", 0.1334, 0.8208, 0.8618], ["O", 0.6771, 0.3129, 0.7596], ["Mg", 0.2652, 0.7641, 0.8795], ["O", 0.5074, 0.0213, 0.6551], ["O", 0.7129, 0.6855, 0.9107], ["O", 0.8216, 0.6508, 0.653], ["O", 0.8965, 0.4533, 0.8027], ["O", 0.0094, 0.011, 0.7444], ["O", 0.137, 0.1695, 0.9114], ["Ta", 0.0265, 0.997, 0.6996], ["O", 0.0111, 0.6541, 0.6997], ["O", 0.691, 0.5302, 0.7031], ["O", 0.1475, 0.6394, 0.9129], ["Ta", 0.8223, 0.3344, 0.9331], ["O", 0.3314, 0.1696, 0.6553], ["O", 0.158, 0.3559, 0.9633], ["O", 0.1703, 0.5545, 0.8123], ["O", 0.8216, 0.4983, 0.9152], ["Mg", 0.7188, 0.0511, 0.8209], ["O", 0.6552, 0.5497, 0.7966], ["O", 0.6649, 0.1906, 0.9096], ["Mg", 0.0097, 0.6863, 0.9355], ["O", 0.8397, 0.6847, 0.9627], ["O", 0.1705, 0.9941, 0.8078], ["Ta", 0.821, 0.8535, 0.9321], ["O", 0.9977, 0.5077, 0.6528], ["O", 0.5167, 0.6722, 0.7104], ["O", 0.4149, 0.361, 0.7465], ["O", 0.026, 0.0405, 0.8611], ["O", 0.3577, 0.053, 0.7641], ["O", 0.8478, 0.7421, 0.8427], ["O", 0.6887, 0.8446, 0.9626], ["Ta", 0.1941, 0.6761, 0.6833], ["Mg", 0.4583, 0.7762, 0.7394], ["O", 0.2938, 0.7443, 0.7719], ["O", 0.4958, 0.9988, 0.9631], ["Ta", 0.3428, 0.486, 0.8641], ["O", 0.0042, 0.8652, 0.9171], ["Mg", 0.1374, 0.9424, 0.7623], ["O", 0.5847, 0.8314, 0.8184], ["O", 0.0206, 0.7445, 0.7757], ["O", 0.0286, 0.4937, 0.748], ["O", 0.1267, 0.2083, 0.6979], ["Mg", 0.7193, 0.7537, 0.8127], ["Ta", 0.0812, 0.6122, 0.7796], ["O", 0.6613, 0.9359, 0.7503], ["Ta", 0.8522, 0.0352, 0.7614], ["Ta", 0.0048, 0.2981, 0.6879], ["O", 0.3217, 0.04, 0.9121], ["Mg", 0.3431, 0.0092, 0.6809], ["O", 0.1378, 0.3341, 0.8592], ["O", 0.7131, 0.4236, 0.8491], ["O", 0.4984, 0.5059, 0.656], ["O", 0.1733, 0.9643, 0.7077], ["Ta", 0.6523, 0.6819, 0.6856], ["O", 0.3715, 0.1348, 0.8529], ["O", 0.3096, 0.1609, 0.964], ["Mg", 0.7321, 0.5819, 0.8747], ["O", 0.3068, 0.4947, 0.9062], ["O", 0.8367, 0.3466, 0.7002], ["O", 0.825, 0.1987, 0.9631], ["O", 0.6909, 0.3514, 0.6535], ["O", 0.4549, 0.8812, 0.8994], ["O", 0.3342, 0.8099, 0.7075], ["O", 0.3438, 0.4362, 0.8184], ["O", 0.3688, 0.8899, 0.8228], ["O", 0.19, 0.8264, 0.6546], ["Mg", 0.6683, 0.5195, 0.9411], ["O", 0.1462, 0.4847, 0.699], ["O", 0.0059, 0.9948, 0.6557], ["O", 0.8549, 0.9421, 0.7968], ["O", 0.6589, 0.8101, 0.6539], ["O", 0.9029, 0.1768, 0.7225], ["Ta", 0.4876, 0.2261, 0.7458], ["O", 0.1525, 0.3382, 0.6523], ["Ta", 0.3857, 0.0803, 0.817], ["Ta", 0.9824, 0.1723, 0.8834], ["O", 0.3152, 0.6522, 0.9624], ["O", 0.9846, 0.332, 0.9118], ["O", 0.3154, 0.6601, 0.653], ["O", 0.1597, 0.8531, 0.9618], ["O", 0.4732, 0.283, 0.7977], ["Ta", 0.4864, 0.0314, 0.9221], ["O", 0.85, 0.1863, 0.656], ["O", 0.8373, 0.0052, 0.9069], ["O", 0.9964, 0.0017, 0.9631], ["O", 0.5067, 0.5018, 0.9626], ["O", 0.9964, 0.5003, 0.9614], ["Ta", 0.3811, 0.7275, 0.8104], ["O", 0.8303, 0.835, 0.7018], ["O", 0.6782, 0.3469, 0.9624], ["O", 0.4568, 0.6371, 0.7758], ["Mg", 0.6616, 0.1814, 0.6781], ["Ta", 0.6947, 0.3741, 0.8107], ["Ta", 0.4586, 0.4657, 0.7852], ["O", 0.5037, 0.1694, 0.7073], ["Mg", 0.8539, 0.3116, 0.7478], ["O", 0.5231, 0.5128, 0.8665], ["Ta", 0.1864, 0.5087, 0.9349], ["Mg", 0.3156, 0.3304, 0.6742], ["O", 0.6122, 0.1643, 0.8155], ["Ta", 0.0401, 0.8959, 0.8417], ["Mg", 0.0078, 0.3486, 0.824]]}, "structure_after_r2scan": {"lattice_angstrom": [[9.228, 5.328, 0.0], [-9.228, 5.328, 0.0], [0.0, 0.0, 44.378]], "sites_fractional": [["Si", 0.0009, 0.4999, 0.6158], ["Si", 0.1718, 0.8302, 0.618], ["Si", 0.0028, 0.9984, 0.6193], ["Si", 0.1647, 0.3326, 0.6158], ["Si", 0.3323, 0.6635, 0.617], ["Si", 0.3351, 0.166, 0.6184], ["Si", 0.5028, 0.5006, 0.6184], ["Si", 0.6668, 0.8296, 0.6178], ["Si", 0.5026, 0.0005, 0.6183], ["Si", 0.6709, 0.3347, 0.6169], ["Si", 0.8334, 0.6639, 0.6166], ["Si", 0.8375, 0.1677, 0.6176], ["C", 0.1677, 0.665, 0.6024], ["C", 0.335, 0.9996, 0.6039], ["C", 0.1673, 0.1653, 0.6038], ["C", 0.3353, 0.4984, 0.6035], ["C", 0.5009, 0.8323, 0.6042], ["C", 0.5021, 0.3334, 0.6042], ["C", 0.6677, 0.6652, 0.6031], ["C", 0.8353, 0.9988, 0.6049], ["C", 0.6699, 0.1664, 0.6037], ["C", 0.835, 0.5, 0.6022], ["C", 0.0031, 0.8322, 0.6049], ["C", 0.9998, 0.333, 0.6025], ["Si", 0.1668, 0.6666, 0.5604], ["Si", 0.3335, 0.9999, 0.5612], ["Si", 0.1666, 0.1659, 0.5611], ["Si", 0.334, 0.4997, 0.5608], ["Si", 0.5, 0.8332, 0.5612], ["Si", 0.5002, 0.3334, 0.5612], ["Si", 0.6663, 0.6659, 0.5607], ["Si", 0.8337, 0.9998, 0.5614], ["Si", 0.6672, 0.1665, 0.561], ["Si", 0.8335, 0.5, 0.5603], ["Si", 0.0008, 0.8334, 0.5614], ["Si", 0.9996, 0.3331, 0.5603], ["C", 0.1667, 0.5, 0.5467], ["C", 0.3333, 0.8333, 0.5467], ["C", 0.1667, 1.0, 0.5467], ["C", 0.3333, 0.3333, 0.5467], ["C", 0.5, 0.6667, 0.5467], ["C", 0.5, 0.1667, 0.5467], ["C", 0.6667, 0.5, 0.5467], ["C", 0.8333, 0.8333, 0.5467], ["C", 0.6667, 1.0, 0.5467], ["C", 0.8333, 0.3333, 0.5467], ["C", 0.0, 0.6667, 0.5467], ["C", 0.0, 0.1667, 0.5467], ["Si", 0.1667, 0.5, 0.504], ["Si", 0.3333, 0.8333, 0.504], ["Si", 0.1667, 1.0, 0.504], ["Si", 0.3333, 0.3333, 0.504], ["Si", 0.5, 0.6667, 0.504], ["Si", 0.5, 0.1667, 0.504], ["Si", 0.6667, 0.5, 0.504], ["Si", 0.8333, 0.8333, 0.504], ["Si", 0.6667, 1.0, 0.504], ["Si", 0.8333, 0.3333, 0.504], ["Si", 0.0, 0.6667, 0.504], ["Si", 0.0, 0.1667, 0.504], ["C", 0.1667, 0.6667, 0.4898], ["C", 0.3333, 0.0, 0.4898], ["C", 0.1667, 0.1667, 0.4898], ["C", 0.3333, 0.5, 0.4898], ["C", 0.5, 0.8333, 0.4898], ["C", 0.5, 0.3333, 0.4898], ["C", 0.6667, 0.6667, 0.4898], ["C", 0.8333, 0.0, 0.4898], ["C", 0.6667, 0.1667, 0.4898], ["C", 0.8333, 0.5, 0.4898], ["C", 0.0, 0.8333, 0.4898], ["C", 0.0, 0.3333, 0.4898], ["Si", 0.1667, 0.6667, 0.4473], ["Si", 0.3333, 0.0, 0.4473], ["Si", 0.1667, 0.1667, 0.4473], ["Si", 0.3333, 0.5, 0.4473], ["Si", 0.5, 0.8333, 0.4473], ["Si", 0.5, 0.3333, 0.4473], ["Si", 0.6667, 0.6667, 0.4473], ["Si", 0.8333, 0.0, 0.4473], ["Si", 0.6667, 0.1667, 0.4473], ["Si", 0.8333, 0.5, 0.4473], ["Si", 0.0, 0.8333, 0.4473], ["Si", 0.0, 0.3333, 0.4473], ["C", 1.0, 0.5, 0.4333], ["C", 0.1667, 0.8333, 0.4333], ["C", 0.0, 0.0, 0.4333], ["C", 0.1667, 0.3333, 0.4333], ["C", 0.3333, 0.6667, 0.4333], ["C", 0.3333, 0.1667, 0.4333], ["C", 0.5, 0.5, 0.4333], ["C", 0.6667, 0.8333, 0.4333], ["C", 0.5, 1.0, 0.4333], ["C", 0.6667, 0.3333, 0.4333], ["C", 0.8333, 0.6667, 0.4333], ["C", 0.8333, 0.1667, 0.4333], ["Si", 1.0, 0.5, 0.3906], ["Si", 0.1667, 0.8333, 0.3906], ["Si", 0.0, 0.0, 0.3906], ["Si", 0.1667, 0.3333, 0.3906], ["Si", 0.3333, 0.6667, 0.3906], ["Si", 0.3333, 0.1667, 0.3906], ["Si", 0.5, 0.5, 0.3906], ["Si", 0.6667, 0.8333, 0.3906], ["Si", 0.5, 1.0, 0.3906], ["Si", 0.6667, 0.3333, 0.3906], ["Si", 0.8333, 0.6667, 0.3906], ["Si", 0.8333, 0.1667, 0.3906], ["C", 0.1667, 0.6667, 0.3764], ["C", 0.3333, 0.0, 0.3764], ["C", 0.1667, 0.1667, 0.3764], ["C", 0.3333, 0.5, 0.3764], ["C", 0.5, 0.8333, 0.3764], ["C", 0.5, 0.3333, 0.3764], ["C", 0.6667, 0.6667, 0.3764], ["C", 0.8333, 0.0, 0.3764], ["C", 0.6667, 0.1667, 0.3764], ["C", 0.8333, 0.5, 0.3764], ["C", 0.0, 0.8333, 0.3764], ["C", 0.0, 0.3333, 0.3764], ["H", 0.1667, 0.6667, 0.3523], ["H", 0.3333, 0.0, 0.3523], ["H", 0.1667, 0.1667, 0.3523], ["H", 0.3333, 0.5, 0.3523], ["H", 0.5, 0.8333, 0.3523], ["H", 0.5, 0.3333, 0.3523], ["H", 0.6667, 0.6667, 0.3523], ["H", 0.8333, 0.0, 0.3523], ["H", 0.6667, 0.1667, 0.3523], ["H", 0.8333, 0.5, 0.3523], ["H", 0.0, 0.8333, 0.3523], ["H", 0.0, 0.3333, 0.3523], ["Si", 0.9974, 0.4997, 0.0004], ["Si", 0.1645, 0.8361, 0.9996], ["Si", 0.9978, 0.0012, 0.0007], ["Si", 0.1643, 0.3358, 0.0004], ["Si", 0.3296, 0.6628, 0.9997], ["Si", 0.3304, 0.1672, 0.0009], ["Si", 0.4982, 0.4994, 0.9988], ["Si", 0.6678, 0.8331, 0.9995], ["Si", 0.498, 0.9988, 0.0001], ["Si", 0.6647, 0.333, 0.0], ["Si", 0.8324, 0.6701, 0.0005], ["Si", 0.8308, 0.1708, 0.9999], ["C", 0.1645, 0.668, 0.0134], ["C", 0.3325, 0.0001, 0.0139], ["C", 0.164, 0.1681, 0.0141], ["C", 0.3325, 0.4998, 0.0143], ["C", 0.4987, 0.8316, 0.0127], ["C", 0.4984, 0.3324, 0.0139], ["C", 0.6654, 0.6673, 0.0142], ["C", 0.8319, 0.003, 0.0134], ["C", 0.6632, 0.1659, 0.0142], ["C", 0.8319, 0.5014, 0.0138], ["C", 0.9988, 0.8352, 0.0146], ["C", 0.9975, 0.3345, 0.0146], ["Si", 0.166, 0.6668, 0.0564], ["Si", 0.3333, 0.9999, 0.0566], ["Si", 0.166, 0.1671, 0.0567], ["Si", 0.3334, 0.4999, 0.0565], ["Si", 0.4998, 0.8325, 0.0562], ["Si", 0.4997, 0.333, 0.0564], ["Si", 0.6663, 0.6667, 0.0565], ["Si", 0.8331, 0.0006, 0.0564], ["Si", 0.6658, 0.1665, 0.0567], ["Si", 0.8331, 0.5003, 0.0566], ["Si", 0.9997, 0.8335, 0.0568], ["Si", 0.9995, 0.3336, 0.0568], ["C", 0.1667, 0.5, 0.0708], ["C", 0.3333, 0.8333, 0.0708], ["C", 0.1667, 1.0, 0.0708], ["C", 0.3333, 0.3333, 0.0708], ["C", 0.5, 0.6667, 0.0708], ["C", 0.5, 0.1667, 0.0708], ["C", 0.6667, 0.5, 0.0708], ["C", 0.8333, 0.8333, 0.0708], ["C", 0.6667, 1.0, 0.0708], ["C", 0.8333, 0.3333, 0.0708], ["C", 0.0, 0.6667, 0.0708], ["C", 0.0, 0.1667, 0.0708], ["Si", 0.1667, 0.5, 0.1135], ["Si", 0.3333, 0.8333, 0.1135], ["Si", 0.1667, 1.0, 0.1135], ["Si", 0.3333, 0.3333, 0.1135], ["Si", 0.5, 0.6667, 0.1135], ["Si", 0.5, 0.1667, 0.1135], ["Si", 0.6667, 0.5, 0.1135], ["Si", 0.8333, 0.8333, 0.1135], ["Si", 0.6667, 1.0, 0.1135], ["Si", 0.8333, 0.3333, 0.1135], ["Si", 0.0, 0.6667, 0.1135], ["Si", 0.0, 0.1667, 0.1135], ["C", 0.1667, 0.6667, 0.1277], ["C", 0.3333, 0.0, 0.1277], ["C", 0.1667, 0.1667, 0.1277], ["C", 0.3333, 0.5, 0.1277], ["C", 0.5, 0.8333, 0.1277], ["C", 0.5, 0.3333, 0.1277], ["C", 0.6667, 0.6667, 0.1277], ["C", 0.8333, 0.0, 0.1277], ["C", 0.6667, 0.1667, 0.1277], ["C", 0.8333, 0.5, 0.1277], ["C", 0.0, 0.8333, 0.1277], ["C", 0.0, 0.3333, 0.1277], ["Si", 0.1667, 0.6667, 0.1702], ["Si", 0.3333, 0.0, 0.1702], ["Si", 0.1667, 0.1667, 0.1702], ["Si", 0.3333, 0.5, 0.1702], ["Si", 0.5, 0.8333, 0.1702], ["Si", 0.5, 0.3333, 0.1702], ["Si", 0.6667, 0.6667, 0.1702], ["Si", 0.8333, 0.0, 0.1702], ["Si", 0.6667, 0.1667, 0.1702], ["Si", 0.8333, 0.5, 0.1702], ["Si", 0.0, 0.8333, 0.1702], ["Si", 0.0, 0.3333, 0.1702], ["C", 1.0, 0.5, 0.1843], ["C", 0.1667, 0.8333, 0.1843], ["C", 0.0, 0.0, 0.1843], ["C", 0.1667, 0.3333, 0.1843], ["C", 0.3333, 0.6667, 0.1843], ["C", 0.3333, 0.1667, 0.1843], ["C", 0.5, 0.5, 0.1843], ["C", 0.6667, 0.8333, 0.1843], ["C", 0.5, 1.0, 0.1843], ["C", 0.6667, 0.3333, 0.1843], ["C", 0.8333, 0.6667, 0.1843], ["C", 0.8333, 0.1667, 0.1843], ["Si", 1.0, 0.5, 0.2269], ["Si", 0.1667, 0.8333, 0.2269], ["Si", 0.0, 0.0, 0.2269], ["Si", 0.1667, 0.3333, 0.2269], ["Si", 0.3333, 0.6667, 0.2269], ["Si", 0.3333, 0.1667, 0.2269], ["Si", 0.5, 0.5, 0.2269], ["Si", 0.6667, 0.8333, 0.2269], ["Si", 0.5, 1.0, 0.2269], ["Si", 0.6667, 0.3333, 0.2269], ["Si", 0.8333, 0.6667, 0.2269], ["Si", 0.8333, 0.1667, 0.2269], ["C", 0.1667, 0.6667, 0.2412], ["C", 0.3333, 0.0, 0.2412], ["C", 0.1667, 0.1667, 0.2412], ["C", 0.3333, 0.5, 0.2412], ["C", 0.5, 0.8333, 0.2412], ["C", 0.5, 0.3333, 0.2412], ["C", 0.6667, 0.6667, 0.2412], ["C", 0.8333, 0.0, 0.2412], ["C", 0.6667, 0.1667, 0.2412], ["C", 0.8333, 0.5, 0.2412], ["C", 0.0, 0.8333, 0.2412], ["C", 0.0, 0.3333, 0.2412], ["H", 0.1667, 0.6667, 0.2653], ["H", 0.3333, 0.0, 0.2653], ["H", 0.1667, 0.1667, 0.2653], ["H", 0.3333, 0.5, 0.2653], ["H", 0.5, 0.8333, 0.2653], ["H", 0.5, 0.3333, 0.2653], ["H", 0.6667, 0.6667, 0.2653], ["H", 0.8333, 0.0, 0.2653], ["H", 0.6667, 0.1667, 0.2653], ["H", 0.8333, 0.5, 0.2653], ["H", 0.0, 0.8333, 0.2653], ["H", 0.0, 0.3333, 0.2653], ["O", 0.878, 0.1354, 0.8482], ["Ta", 0.836, 0.5064, 0.6827], ["O", 0.3479, 0.631, 0.855], ["Ta", 0.1689, 0.022, 0.9358], ["O", 0.903, 0.1905, 0.7813], ["O", 0.1354, 0.766, 0.8561], ["O", 0.681, 0.2836, 0.7608], ["Mg", 0.278, 0.7414, 0.8803], ["O", 0.5087, 0.0145, 0.6548], ["O", 0.708, 0.6712, 0.9107], ["O", 0.8204, 0.6458, 0.6537], ["O", 0.9037, 0.4304, 0.8064], ["O", 0.0184, 0.9957, 0.7462], ["O", 0.1441, 0.1471, 0.9094], ["Ta", 0.0334, 0.9973, 0.7002], ["O", 0.0093, 0.6482, 0.6999], ["O", 0.6951, 0.5259, 0.7037], ["O", 0.1522, 0.6395, 0.9141], ["Ta", 0.8231, 0.3233, 0.9329], ["O", 0.3351, 0.169, 0.6552], ["O", 0.1562, 0.3482, 0.9639], ["O", 0.1688, 0.5072, 0.8108], ["O", 0.8169, 0.4884, 0.915], ["Mg", 0.7142, 0.0022, 0.8225], ["O", 0.6685, 0.5233, 0.7942], ["O", 0.6666, 0.179, 0.9096], ["Mg", 0.0064, 0.6727, 0.936], ["O", 0.836, 0.6772, 0.963], ["O", 0.2012, 0.9951, 0.8104], ["Ta", 0.8184, 0.8352, 0.9326], ["O", 0.9983, 0.5028, 0.6531], ["O", 0.5227, 0.6662, 0.7103], ["O", 0.417, 0.3268, 0.7479], ["O", 0.0306, 0.9827, 0.8575], ["O", 0.3661, 0.0218, 0.7638], ["O", 0.8438, 0.7007, 0.8425], ["O", 0.6896, 0.838, 0.9625], ["Ta", 0.1924, 0.6689, 0.6835], ["Mg", 0.4581, 0.7607, 0.7401], ["O", 0.2905, 0.7056, 0.7734], ["O", 0.4975, 0.9937, 0.9627], ["Ta", 0.3432, 0.4554, 0.8677], ["O", 0.0017, 0.8468, 0.9178], ["Mg", 0.1492, 0.9353, 0.7662], ["O", 0.5879, 0.7834, 0.8207], ["O", 0.0351, 0.7419, 0.7917], ["O", 0.0126, 0.4971, 0.7503], ["O", 0.1378, 0.2089, 0.6993], ["Mg", 0.7289, 0.7233, 0.8114], ["Ta", 0.0843, 0.5911, 0.7845], ["O", 0.6587, 0.9253, 0.7527], ["Ta", 0.8545, 0.0179, 0.7607], ["Ta", 0.008, 0.2898, 0.6866], ["O", 0.3165, 0.0092, 0.9134], ["Mg", 0.3456, 0.0086, 0.6786], ["O", 0.152, 0.2953, 0.8581], ["O", 0.704, 0.3904, 0.8496], ["O", 0.5024, 0.504, 0.6561], ["O", 0.181, 0.9644, 0.7068], ["Ta", 0.6596, 0.6803, 0.6853], ["O", 0.4092, 0.0804, 0.8576], ["O", 0.3075, 0.1519, 0.9641], ["Mg", 0.7292, 0.5477, 0.8773], ["O", 0.3027, 0.4848, 0.9075], ["O", 0.8405, 0.3378, 0.7005], ["O", 0.8248, 0.1912, 0.9634], ["O", 0.6922, 0.3446, 0.6538], ["O", 0.4678, 0.8618, 0.8998], ["O", 0.3293, 0.7909, 0.7094], ["O", 0.3826, 0.4558, 0.8203], ["O", 0.3863, 0.8545, 0.8207], ["O", 0.1917, 0.8222, 0.655], ["Mg", 0.6624, 0.5053, 0.9416], ["O", 0.1398, 0.4756, 0.7002], ["O", 0.0081, 0.9958, 0.6564], ["O", 0.8497, 0.9202, 0.7963], ["O", 0.6634, 0.8098, 0.6543], ["O", 0.903, 0.1549, 0.7201], ["Ta", 0.4925, 0.1956, 0.746], ["O", 0.1548, 0.3326, 0.6527], ["Ta", 0.4033, 0.0447, 0.8195], ["Ta", 0.9975, 0.1128, 0.8781], ["O", 0.3099, 0.6447, 0.963], ["O", 0.9905, 0.3404, 0.914], ["O", 0.3144, 0.6529, 0.6535], ["O", 0.1561, 0.8455, 0.9628], ["O", 0.4773, 0.2559, 0.8009], ["Ta", 0.4905, 0.0137, 0.921], ["O", 0.8504, 0.1811, 0.6554], ["O", 0.8454, 0.9876, 0.9054], ["O", 0.9971, 0.9932, 0.963], ["O", 0.5055, 0.4963, 0.9632], ["O", 0.9943, 0.4965, 0.9622], ["Ta", 0.3878, 0.6773, 0.8108], ["O", 0.8336, 0.8345, 0.7032], ["O", 0.678, 0.3413, 0.9629], ["O", 0.4668, 0.6093, 0.7736], ["Mg", 0.6669, 0.1713, 0.6771], ["Ta", 0.6984, 0.3425, 0.8116], ["Ta", 0.4713, 0.4402, 0.7852], ["O", 0.5105, 0.1506, 0.7069], ["Mg", 0.8617, 0.2981, 0.7459], ["O", 0.5101, 0.4566, 0.8737], ["Ta", 0.1775, 0.498, 0.9355], ["Mg", 0.3223, 0.3293, 0.6744], ["O", 0.6279, 0.1351, 0.815], ["Ta", 0.0413, 0.833, 0.8347], ["Mg", 0.0063, 0.3073, 0.8221]]}, "definitions": "The barrier for holes is the channel's valence edge less the insulator's, and that for electrons is the insulator's conduction edge less the channel's. By our own rule, the glass's valence edge passes over one filled level for every 20 anions, which in oxides usually puts it 0.2 to 0.7 eV under the highest, and with nitrogen can put it further. Its conduction edge passes over up to as many empty levels that are spread over fewer than ten atoms.", "run_times": ["r²SCAN and HSE06 on the channel's crystal (8 atoms): 8 s on 16 vCPUs (Intel Xeon).", "melt, quench and vibrations of the glass with PET-MAD, 6 runs (107 atoms): 2,184 to 2,443 s each on 4 vCPUs (AMD EPYC).", "r²SCAN relaxation of the glass in the DFT code, 6 runs (107 atoms): 145 to 549 s each on 16 vCPUs (AMD EPYC, Intel Xeon).", "levels of the glass in the DFT code, once with HSE06 and twice with dielectric-dependent PBE0, 6 runs (107 atoms): 219 to 254 s each on 16 vCPUs (AMD EPYC).", "melt and quench of the insulator on the channel with PET-MAD, 10 runs (276 atoms): 1,076 to 2,020 s each on 16 vCPUs (AMD EPYC).", "r²SCAN relaxation of the stack in the DFT code, 10 runs (372 atoms): 236 to 366 s each on 16 vCPUs (AMD EPYC, Intel Xeon)."]}